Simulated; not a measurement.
{"material": "amorphous Sb₂₁Ge₁₆Se₄₀S₂₃", "nominal_atomic_percent": {"Ge": 16.0, "S": 23.0, "Sb": 21.0, "Se": 40.0}, "how_its_cells_were_made": "A learned potential (a NEP) cooled 6 melts of about 100 atoms (starting temperature 1200 K) at 0.7 K/ps, under 0.3 GPa, and another, PET-MAD, annealed them. VASP, in r²SCAN+rVV10 without spin, then relaxed each glass's atoms and volume at 0 K. The melts were cooled under a load, which was chosen to bring six trial glasses near their measured densities. So fast a quench leaves more disorder than a real glass has, and the composition may really crystallise or unmix.", "cells": 6, "density": {"method": "The volume that VASP's r²SCAN+rVV10 gave after the learned potential's quench.", "known_error": "It was about 4% under the measured density in 32 chalcogenide glasses and films.", "g_per_cm3": 4.27}, "thermal_conductivity": {"method": "Calculated by the harmonic theory of Allen and Feldman, in r²SCAN+rVV10 without spin, by our plane-wave PAW DFT code. That relaxed each cell's atoms again at its volume, to 0.003 eV/Å, and found its force constants by perturbation theory, at 300 eV and Γ. They were interpolated to 4×4×4 wavevectors, with the long-ranged forces of the Born charges. A mode's diffusivity sums its couplings to the others by the heat flux, and we gave that sum's delta function a Gaussian's standard deviation of 0.42 to 0.46 meV, which is four spacings of the lower half of the modes. The modes have Bose–Einstein statistics, and the structure is frozen at every temperature. Anharmonicity, the long free paths of sound waves, any electrons' heat and a film's interfaces are left out.", "known_error": "It usually reads low, and it failed its check on changes. For about 35 chalcogenide glasses and films at room temperature, it gave a median of about 0.75 of the measured value, and 0.6 to 1.15 for eight in ten. Most bulk selenides read about 0.7, as did Ge₂Sb₂Te₅, the best-measured film, while one laboratory's films and two Te-rich glasses mostly read high. It followed the changes among bulk Ge–Ga–Se glasses, but among like tellurides it did worse than assuming none. Other temperatures are unchecked, and many such glasses soften or crystallise below 600 K.", "numerical_tests": "In tests on about ten chalcogenide cells, another k-point moved the value at 300 K by up to 4%, and the recommended 500 eV by about 1% at most. Leaving out the Born charges' forces lowered it by 2 to 6%. VASP's force constants, with our own sum, gave 7% more in one cell. Twice the atoms moved GeSe₂'s by −1 ± 3%.", "at_300_k_w_per_m_k": 0.153, "its_standard_error_over_the_cells": 0.005, "by_cell_at_300_k_w_per_m_k": {"1": 0.14, "2": 0.167, "3": 0.163, "4": 0.147, "5": 0.144, "6": 0.16}, "thermal_diffusivity_at_300_k_mm2_per_s": 0.117, "by_temperature_w_per_m_k": {"100 K": 0.135, "150 K": 0.145, "200 K": 0.15, "250 K": 0.152, "300 K": 0.153, "400 K": 0.155, "500 K": 0.156, "600 K": 0.156}}, "minimum_thermal_conductivity": {"method": "Cahill and Pohl's formula, for comparison, with the speeds of sound from Voigt's averages of VASP's r²SCAN+rVV10 elastic constants. For those a learned potential proposed how the ions follow a strain.", "known_error": "It reads high. For about 35 chalcogenides, the value at 300 K was a median 1.3 times the measured one, and 1.1 to 2.1 for eight in ten. Such cells' Young's moduli average about 14% under the measured ones, so the speeds are probably a little low.", "longitudinal_and_transverse_speeds_km_per_s": [2.33, 1.26], "at_300_k_w_per_m_k": 0.28, "at_high_temperature_w_per_m_k": 0.28}, "thermodynamics": {"method": "Our harmonic sums over the same r²SCAN+rVV10 modes of our DFT code, at constant volume.", "known_error": "They weren't checked against measurements. They leave out anharmonicity, expansion, the glass transition and the configurational entropy.", "heat_capacity_j_per_g_k": {"100 K": 0.215, "150 K": 0.261, "200 K": 0.285, "250 K": 0.298, "300 K": 0.306, "400 K": 0.315, "500 K": 0.32, "600 K": 0.322}, "vibrational_entropy_at_300_k_j_per_k_and_mole_of_atoms": 39.3, "zero_point_energy_mev_per_atom": 29.7}, "vibrations": {"method": "Our sums over the same harmonic r²SCAN+rVV10 modes and Allen–Feldman diffusivities of our DFT code, with the cells pooled. A participation ratio is 1 where all atoms share a mode's energy equally.", "known_error": "They weren't checked against measurements. In four cells of various glasses, VASP's wavenumbers agreed within about 5 cm⁻¹ (root mean square). So small a cell describes the lowest band poorly, and overstates a localised mode's participation ratio.", "columns": ["per cent of the modes", "their mean diffusivity in mm²/s", "per cent of the conductivity at 300 K", "their mean participation ratio at Γ", "per cent of the infrared intensity at Γ, by the Born charges of every cell"], "by_wavenumber_per_cm": {"0 to 50": [15.1, 0.314, 43.2, 0.42, 1.6], "50 to 100": [23.8, 0.159, 34.2, 0.41, 5.5], "100 to 150": [15.8, 0.077, 10.7, 0.29, 9.3], "150 to 200": [10.7, 0.04, 3.7, 0.13, 16.7], "200 to 250": [11.6, 0.027, 2.7, 0.11, 12.8], "250 to 300": [10.0, 0.041, 3.3, 0.12, 23.8], "300 to 350": [6.6, 0.033, 1.6, 0.07, 14.9], "350 to 400": [5.3, 0.017, 0.6, 0.05, 13.7], "400 to 450": [1.0, 0.007, 0.0, 0.04, 1.7]}}, "dielectric_response": {"method": "Perturbation theory in r²SCAN+rVV10 by our DFT code, on one shifted k-point, with the ions' part from the harmonic modes at Γ. One soft mode can dominate that part in a cell, so these are medians over every cell.", "known_error": "These weren't checked against measurements, and defect levels in a quenched cell's gap can inflate them. In 99 chalcogenide cells the electronic constant was a median 6% above that of a method in VASP, and the static one 9%. In cell 3, the program warned that the k-points may be too few for this response.", "electronic_dielectric_constant": 7.13, "static_dielectric_constant": 13.8, "mean_born_charges_e": {"Ge": 2.63, "S": -1.79, "Sb": 2.85, "Se": -1.51}}, "run_times": ["r²SCAN+rVV10 relaxation, perturbation theory with a field and Allen–Feldman sums in our DFT code, 6 runs (97 to 103 atoms): 871 to 1,026 s each on 16 vCPUs (AMD EPYC)."]}